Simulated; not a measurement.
{"formula": "NaZnCl3", "space_group": "C2/c", "property": "refractive index and optical absorption", "method": {"name": "r²SCAN+rVV10 by independent particles, moved to HSE06's gap, without excitons, local fields, phonons or spin–orbit coupling", "program": "dft", "known_error": "In our tests on 54 crystals with direct gaps over 1.2 eV, it missed the refractive index measured below the gap by 3% on average, while Abbe numbers were about a quarter too high, and absorption near the edge was often only half the measured."}, "notes": ["The onsets rest on HSE06's gap, which is too narrow in such halides, and leave out excitons, which lower a real edge and so take back part of that error. In our tests on five, that gap lay from 1.5 eV under the measured edge of absorption to 0.3 above it.", "The remaining notes are on the crystal's structure and ground state.", "The gap of a halide in r²SCAN+rVV10 is typically 25 to 35% too narrow, by our tests."], "values": {"refractive_index_at_long_wavelengths": 1.65, "electronic_permittivity": 2.71, "refractive_index_at_589_nm": 1.67, "refractive_index_at_589_nm_by_polarisation": {"at 3° from c": 1.66, "along b": 1.67, "nearly perpendicular to the bc plane": 1.67}, "birefringence_at_long_wavelengths": 0.011, "birefringence_at_589_nm": 0.012, "abbe_number": 45, "onset_of_direct_absorption_at_1_per_μm_eV": 5.88, "onset_above_band_gap_eV": 0.06, "onset_of_direct_absorption_at_10_per_μm_eV": 6.5, "direct_absorption_at_589_nm_per_μm": 0, "efficiency_of_an_ideal_solar_cell_0.5_μm_thick_by_direct_absorption_percent": 0.0}, "structure": {"cell": {"a": 13.899, "b": 11.838, "c": 6.718, "beta": 115.52}, "sites": [["Na", "4e", 0, 0.1015, 0.25], ["Na", "4e", 0, 0.7475, 0.25], ["Zn", "8f", 0.204, 0.4164, 0.1497], ["Cl", "8f", 0.1176, 0.0781, 0.6932], ["Cl", "8f", 0.1311, 0.2562, 0.1911], ["Cl", "8f", 0.1388, 0.4323, 0.7691]], "relaxed_in": "r²SCAN+rVV10", "starting_structure": "a calculated one from the Alexandria database"}, "ground_state": {"method": "r²SCAN+rVV10", "program": "dft", "energy_above_hull_meV_per_atom": 32, "magnetic_order": "none"}, "notes_on_the_results": {"notes": ["Every transition is moved up by 0.91 eV, which makes the least direct gap 5.82 eV, as in HSE06. That is also its band gap.", "The transition across r²SCAN+rVV10's least direct gap, at Γ, is allowed: its Kane energy 2|p|²/m is 1.93 eV, as a mean over polarisations. Another strong transition lies only 0.11 eV higher, and isn't counted.", "Some polarisation reaches 1 per μm at 5.82 eV, and at 5.93 eV all of them do, a spread of 0.11 eV. The first polarisation lies at 22° from a and the last at 48° from c, 89° apart.", "Up to 13 eV, the mean ε₂, smoothed by 0.1 eV, has peaks of 4.2 at 9.9 eV and 4.3 at 12.4 eV."]}, "run_times": {"this_property": ["HSE06 single point with band energies (20 atoms, 12 k-points, bands at 3 k-points): 14 s on 16 vCPUs (AMD EPYC).", "r²SCAN+rVV10 single point with independent-particle optics (20 atoms, 36 k-points, 175 bands, k·p interpolation between the k-points): 31 s on 16 vCPUs (AMD EPYC).", "r²SCAN+rVV10 single point with independent-particle optics (20 atoms, 36 k-points, 1 k-point for the optics, 52 empty bands): 16 s on 16 vCPUs (AMD EPYC).", "Together these used 16 vCPU-minutes."]}}